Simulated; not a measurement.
{"formula": "NaAgZnF4", "space_group": "Imma", "property": "spin–orbit splittings at the band edges", "method": {"name": "r²SCAN with spin–orbit coupling", "program": "dft", "known_error": "In our tests on 11 semiconductors with no atom heavier than tellurium, r²SCAN's split-off energies were typically 5% under the measured ones (in Carrier and Wei, arXiv:cond-mat/0403409), while its gaps are usually too narrow, and its spin splittings have had only one test against measurement (Sakano et al., arXiv:1205.3005)."}, "notes": ["The bands, and so the gap, were made self-consistent with spin–orbit coupling, with no atom moved.", "The crystal has an inversion, which with time reversal keeps every level twofold, so no band's spins are split.", "Coordinates of k are in the reciprocal axes of the conventional cell.", "The remaining notes are on the crystal's structure and ground state.", "r²SCAN puts Cu's and Ag's filled d levels too high, so such a compound's gap is typically 1 to 2 eV too narrow, and can close."], "structure": {"cell": {"a": 6.292, "b": 6.698, "c": 9.392}, "sites": [["Na", "4a", 0, 0, 0], ["Ag", "4e", 0, 0.25, 0.6296], ["Zn", "4c", 0.25, 0.25, 0.25], ["F", "8h", 0, 0.0468, 0.244], ["F", "8i", 0.2338, 0.25, 0.0404]], "relaxed_in": "r²SCAN", "starting_structure": "a calculated one from the Alexandria database"}, "values": {"r²SCAN_gap_without_the_coupling_eV": 2.24, "r²SCAN_gap_with_the_coupling_eV": 2.16, "valence_top_at": "zone-boundary point k = (0, 0.5, 0.5)", "conduction_bottom_at": "Γ", "valence_spin_splitting_meV": 0, "valence_spin_splitting_coefficient_α_eV_Å": 0, "conduction_spin_splitting_meV": 0, "conduction_spin_splitting_coefficient_α_eV_Å": 0}, "ground_state": {"method": "r²SCAN", "program": "dft", "energy_above_hull_meV_per_atom": 48, "magnetic_order": "none"}, "notes_on_the_results": {"notes": ["Without the coupling, neither edge is a threefold level that lies clear of the other bands, so no split-off energy is given."]}, "run_times": {"this_property": ["r²SCAN+SOC single point with band energies (14 atoms, 48 k-points, with a search for the band edges over many further k-points): 18 s on 16 vCPUs (Intel Xeon)."]}}